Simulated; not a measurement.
{"formula": "SrMg2As2", "space_group": "P-3m1", "property": "point defect", "of": {"defect": "interstitial Mg"}, "method": {"name": "HSE06 supercell at one k-point, with the atoms held where r²SCAN+rVV10 left them after a search in PBEsol, and corrected for its size", "program": "VASP 6.6.1, with our DFT code for the band gap and the permittivities, and pydefect 0.10.1 for the correction"}, "notes": ["Charges from +2 to 0 were calculated, in a supercell of 50 atoms whose images lie 10.6 Å apart. There, at one mean-value k-point, away from Γ, VASP relaxed six defect structures with PBEsol, and then, with r²SCAN+rVV10, the best at each charge that the defect held. A relaxation stops, often at its first step in the second functional, once it is predicted to gain under 4 meV more in the first or 8 meV in the second, and that gain is counted. One that runs out of steps may have up to 50 meV left. The size correction (after Kumagai and Oba) uses a static permittivity of 12.4 to 14.2 by axis.", "Only its likeliest places were calculated, so a lower one may have been missed. Only the nearest neighbours are listed, so longer bonds may be left out.", "The remaining notes are on the crystal's structure and ground state.", "The gap in r²SCAN+rVV10 is typically 20 to 30% too narrow, by our tests."], "caution": "Some of these results are doubtful; see the notes after them.", "values": {"host_band_gap_eV": 1.95, "stable_charges": [2, 1, 0], "further_charges_may_be_stable": true, "transition_levels": [{"charges": "+2/+1", "above_valence_band_eV": null, "below_conduction_band_eV": null}, {"charges": "+1/0", "above_valence_band_eV": null, "below_conduction_band_eV": null}]}, "structure": {"cell": {"a": 4.401, "c": 7.385}, "sites": [["Sr", "1a", 0, 0, 0], ["Mg", "2d", "1/3", "2/3", 0.3715], ["As", "2d", "1/3", "2/3", 0.738]], "relaxed_in": "r²SCAN+rVV10", "starting_structure": "a calculated one from the Materials Project"}, "ground_state": {"method": "r²SCAN+rVV10", "program": "our DFT code", "energy_above_hull_meV_per_atom": 0, "magnetic_order": "none"}, "notes_on_the_results": {"notes": ["VASP then ran HSE06 on three of the defect's structures and on the perfect cell, with the atoms held. Those are the states that were stable in r²SCAN or might become so, and the hybrid hasn't tested any other charge. The valence-band top is the perfect cell's highest level, moved by r²SCAN's step from its k-point to the true top, and the gap of 2.0 eV is HSE06's by our DFT code.", "A carrier is widely spread in the hybrid. In so small a cell its exchange with itself and the size correction then make its level too deep, so that isn't settled.", "As the Fermi level rises through the gap, the defect's charge goes from +2 to +1, then 0. (+2/+1) isn't settled, and came out 1.32 eV above the valence-band top and 0.63 eV below the conduction-band bottom. (+1/0) isn't settled, and came out 1.60 eV above the valence-band top and 0.36 eV below the conduction-band bottom. No negative state was found to be stable in the gap.", "Counting from the valence-band top, the study from r²SCAN+rVV10's energies, in the same gap, has (+2/+1) at 1.39 eV; (+1/0) at 1.67 eV.", "At a charge of +2, it has 6 Mg at 2.91 Å, 6 As at 2.96 to 2.98 Å and 2 Sr at 3.73 Å. At a charge of +1, with one unpaired electron, it has 6 Mg at 2.90 Å, 6 As at 2.99 Å and 2 Sr at 3.72 Å. At a charge of 0, it has 6 Mg at 2.89 Å, 6 As at 3.02 Å and 2 Sr at 3.69 Å.", "At a charge of +1 and 0 a carrier has a wide orbital, which in so small a cell gains up to 0.11 eV too much by exchange with itself, so it may be bound that much less.", "No run was made at a negative charge, since the search stops where PBEsol shows no level of the defect's own for more electrons, so such a state isn't ruled out."], "on_the_method": {"known_error": "This sort of defect wasn't checked systematically, but donors' levels deeper than 0.1 eV were 0.3 eV from measured ones on average, and anion vacancies' 0.5 eV."}}, "run_times": {"this_property": ["Our DFT code, r²SCAN single point, 2 runs (5 atoms): 6 s (75 k-points) and 7 s (375 k-points) on 4 vCPUs (AMD EPYC).", "Our DFT code, r²SCAN single point with band energies, 2 runs (5 atoms, 75 k-points): 7 s (bands at 25 k-points) and 9 s (bands at 69 k-points) on 4 vCPUs (AMD EPYC).", "Our DFT code, HSE06 single point with band energies (5 atoms, 75 k-points, bands at 4 k-points): 20 s on 16 vCPUs (AMD EPYC).", "Our DFT code, r²SCAN single point with band energies (5 atoms, 196 k-points, bands at 4 k-points): 6 s on 4 vCPUs (AMD EPYC).", "Our DFT code, r²SCAN DFPT Γ-point phonons, permittivity and Born charges with their ground state (5 atoms, 144 k-points, 320-point k-mesh for the density and further k-points of its own for the field's response): 20 s on 16 vCPUs (AMD EPYC).", "pydefect, finite-size charge corrections, 8 runs: 2 to 4 s each on 4 vCPUs, summing to 22 s.", "Its runs, timed or not, include those on the perfect crystal, and the semilocal search for the defect's structures."]}}